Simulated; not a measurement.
{"formula": "CuAlSe2", "space_group": "I-42d", "property": "relaxed structure and ground state", "method": {"name": "r²SCAN", "program": "dft", "in_general": "The crystal is relaxed with density functional theory in a plane-wave PAW code, using r²SCAN, a meta-GGA functional, with spin. DFT starts from a learned potential's guess (PET-MAD or PET-OMat) where that lies near the starting structure, and from the starting structure too where the guess goes far. A few collinear magnetic orders are tried wherever a moment survives, and the relaxation keeps the starting symmetry unless such an order lowers it. All this is at 0 K, for perfectly ordered crystals, without zero-point energy, spin–orbit coupling, a Hubbard U or long-range dispersion forces."}, "structure": {"cell": {"a": 5.595, "c": 11.049}, "sites": [["Cu", "4a", 0, 0, 0], ["Al", "4b", 0, 0, 0.5], ["Se", "8d", 0.2526, 0.25, 0.125]], "relaxed_in": "r²SCAN", "starting_structure": "a measured one from the Crystallography Open Database", "before_relaxation": {"space_group": "I-42d", "cell": {"a": 5.617, "c": 10.922}, "sites": [["Cu", "4a", 0, 0, 0], ["Al", "4b", 0, 0, 0.5], ["Se", "8d", 0.26, 0.25, 0.125]]}}, "values": {"volume_Å3_per_atom": 21.61, "density_g_per_cm3": 4.77, "formation_energy_eV_per_atom": -0.753, "cohesive_energy_eV_per_atom": 3.89, "band_gap_eV": 1.5, "least_direct_gap_eV": 1.5, "magnetic_order": "none"}, "measured": ["Measured at an unlisted temperature: a = 5.617 Å and c = 10.922 Å (Hahn et al., Zeitschrift für anorganische und allgemeine Chemie 271, 153, 1953; COD 1542202). The relaxed volume is 0.4% larger. In the measured cell, the relaxed fractional coordinates put every atom within 0.05 Å of its measured place."], "notes_on_the_results": {"notes": ["Relaxed CuAlSe₂: space group I-42d, 8 atoms in the primitive cell, 21.61 Å³ per atom, 4.77 g/cm³", "Neighbours: Cu has 4 Se at 2.42 Å [CuSe₄ tetrahedron]. Al has 4 Se at 2.40 Å [AlSe₄ tetrahedron]. Se has 2 Al at 2.40 Å and 2 Cu at 2.42 Å. The shortest Cu–Cu distance is 3.93 Å, Cu–Al 3.93 Å and Al–Al 3.93 Å.", "Formation energy: −0.753 eV per atom, from fcc Cu (space group Fm-3m), fcc Al (space group Fm-3m) and trigonal Se (space group P3_121).", "Magnetism: no moments survive from a start with parallel spins.", "Band gap (r²SCAN): 1.50 eV, direct, at Γ."]}, "run_times": {"this_calculation": ["r²SCAN single point, 2 runs (8 atoms): 6 s (245 k-points) and 9 s (75 k-points, spin-polarised) on 4 vCPUs.", "r²SCAN relaxation (8 atoms, 75 k-points, 4 steps): 11 s on 4 vCPUs (Intel Xeon Platinum 8488C).", "r²SCAN single point with band energies, 2 runs (8 atoms, 75 k-points): 7 s (bands at 38 k-points) and 8 s (bands at 11 k-points) on 4 vCPUs.", "Together these used 2.7 vCPU-minutes."]}}